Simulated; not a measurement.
{"formula": "Hf2RuB2", "space_group": "P4/mbm", "property": "relaxed structure and formation energy", "method": {"name": "r²SCAN", "program": "dft", "known_error": "On alloys and other crystals with few anions or none in our tests, it missed measured formation enthalpies by 0.05 eV per atom and volumes by 1.5% on average. Its competing phases and elements may have used any of our builds. Put on one zero, their energies agreed within 0.13 meV per atom in nine of ten, but about one magnetic run in fifty ended in another state."}, "notes": ["A learned potential took the relaxation's first steps, and DFT finished it. No distortion of lower symmetry was looked for, except any that an order of spins or orbitals brings, so the crystal may be unstable against one.", "The values with spin–orbit coupling rest on a further run, with no atom moved and the spins started along c. All the others leave it out.", "The hull is built from a list of measured and predicted phases of these elements, in the same method. Most of those were relaxed by a learned potential and then loosely by DFT, which in a few left the potential's cell as it was.", "In our tests the cohesive energies of 22 transition metals missed by 0.4 eV per atom on average, and a compound carries its elements' errors in proportion.", "The states at the Fermi level are averaged over about 0.1 eV.", "The formation energy is relative to hcp Hf, hcp Ru and α-rhombohedral B.", "Our list of phases has no other structure of this formula, so none was compared."], "caution": "Some of these results are doubtful; see the notes after them.", "structure": {"cell": {"a": 6.113, "c": 3.409}, "sites": [["Hf", "4g", 0.1803, 0.6803, 0], ["Ru", "2b", 0, 0, 0.5], ["B", "4h", 0.3928, 0.8928, 0.5]], "relaxed_in": "r²SCAN", "before_relaxation": {"source": "a calculated one from the Alexandria database", "space_group": "P4/mbm", "cell": {"a": 6.123, "c": 3.441}, "sites": [["Hf", "4g", 0.1806, 0.6806, 0], ["Ru", "2b", 0, 0, 0.5], ["B", "4h", 0.3934, 0.8934, 0.5]]}}, "values": {"formation_energy_eV_per_atom": -0.904, "energy_above_hull_meV_per_atom": 83, "cohesive_energy_eV_per_atom": 7.19, "band_gap_eV": 0.0, "states_at_fermi_level_per_eV_per_atom": 0.27, "unenhanced_sommerfeld_coefficient_mJ_per_K2_per_mol_of_atoms": 0.63, "density_g_per_cm3": 12.51, "volume_Å3_per_atom": 12.74, "magnetic_order": "ferromagnetic", "kind_of_order_is_decided_in_this_method": false, "net_moment_μB_per_formula_unit": 0.08, "formation_energy_with_spin_orbit_eV_per_atom": -0.909, "band_gap_with_spin_orbit_eV": 0.0, "states_at_fermi_level_with_spin_orbit_per_eV_per_atom": 0.27, "dimensions_of_bonding": 3, "is_polar": false, "nearest_neighbours_Å": {"B–B": 1.85, "Hf–B": 2.49, "Ru–B": 2.49}, "neighbours": {"Hf": "6 B (4 at 2.49 and 2 at 2.51 Å), 4 Ru at 2.82 Å and 7 Hf (1 at 3.12, 4 at 3.17 and 2 at 3.41 Å)", "Ru": "4 B at 2.49 Å and 8 Hf at 2.82 Å", "B": "1 B at 1.85 Å, 6 Hf (4 at 2.49 and 2 at 2.51 Å) and 2 Ru at 2.49 Å"}, "shortest_distances_of_other_pairs_Å": {"Ru–Ru": 3.41}, "lowest_mixture_of_other_formulas": [{"formula": "HfB2", "space_group": "P6/mmm", "share_of_atoms": 0.6, "formation_energy_eV_per_atom": -1.07, "structure_is_from": "the Materials Project"}, {"formula": "HfRu", "space_group": "Pm-3m", "share_of_atoms": 0.4, "formation_energy_eV_per_atom": -0.864, "structure_is_from": "the Materials Project"}], "energy_above_that_mixture_meV_per_atom": 83}, "notes_on_the_results": {"notes": ["The magnetic order is undecided, since the lowest states are too close to rank with confidence. DFT often gives a metal weak moments that the real one lacks, so this one's may not be real.", "It has no gap, as the valence and conduction bands overlap, by at least 0.69 eV.", "With spin–orbit coupling it has no gap, as the valence and conduction bands, of both spins together, overlap by at least 0.63 eV. Without it there is none, as they overlap by at least 0.66 eV. The two overlaps come from different k-points, so a change in them needn't all be the coupling's."]}, "run_times": {"relaxation_and_ground_state": ["The learned potential PET-MAD, first guess at the structure, which DFT may not use (10 atoms): 11 s on 4 vCPUs (AMD EPYC).", "r²SCAN single point, 12 runs: from 9 s (10 atoms, 72 k-points, spin-polarised) to 60 s (10 atoms, 640 k-points, spin-polarised) on 4 vCPUs, summing to 4.7 min.", "r²SCAN single point, 2 runs (20 atoms, spin-polarised, light settings): 25 s (5×5×5 k-mesh) and 41 s (112 k-points) on 16 vCPUs (Intel Xeon).", "r²SCAN relaxation (10 atoms, 300 k-points, spin-polarised, 7 steps): 11 s on 16 vCPUs (AMD EPYC).", "r²SCAN single point with band energies, 4 runs (10 atoms, 640 k-points, spin-polarised): from 13 s (bands at 32 k-points) to 30 s (bands at 42 k-points) on 16 vCPUs, summing to 88 s.", "r²SCAN single point with density of states (10 atoms, 225 k-points, 1,800-point k-mesh for the density of states, spin-polarised): 9 s on 16 vCPUs (AMD EPYC).", "r²SCAN+SOC single point with density of states (10 atoms, 225 k-points, 1,800-point k-mesh for the density of states): 71 s on 16 vCPUs (Intel Xeon).", "r²SCAN+SOC single point with band energies (10 atoms, 225 k-points, bands at 15 k-points): 19 s on 16 vCPUs (Intel Xeon).", "Together these used 90 vCPU-minutes."]}}